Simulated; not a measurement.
{"formula": "Mg2Ni3Ga4", "space_group": "Fmmm", "property": "plasma frequency and Fermi velocity", "method": {"name": "r²SCAN", "program": "The DFT code and BoltzTraP2 26.3.1", "known_error": "In our tests on 28 metals, its plasma frequencies missed the measured ones by 13% in the median and were mostly too high, most of all in the magnets Fe and FeSn, at 1.7 and 2.6 times the measured."}, "notes": ["BoltzTraP2 interpolated the bands from 5207 irreducible k-points. The sums over the Fermi surface are at 300 K, without spin–orbit coupling. The plasma frequency is Drude's, unscreened. All electrons are taken to have one mean free path λ, which isn't calculated. Correlations that make electrons heavier are left out.", "These are the figures of the magnetic order that is given, and can change much with that order."], "caution": "The crystal's structure or ground state is in some doubt; see the notes after the results.", "values": {"plasma_frequency_eV": 4.94, "rms_fermi_velocity_1e5_m_per_s": 5.15, "resistivity_times_mean_free_path_1e-16_ohm_m2": 11.6, "lowest_plasma_frequency_eV": 3.86, "highest_plasma_frequency_eV": 6.25, "resistivity_times_mean_free_path_along_best_axis_1e-16_ohm_m2": 7.81, "resistivity_times_mean_free_path_along_worst_axis_1e-16_ohm_m2": 16.3, "spin_polarisation_of_current_percent": 5}, "structure": {"cell": {"a": 5.132, "b": 8.508, "c": 12.097}, "sites": [["Mg", "8i", 0, 0, 0.3846], ["Ni", "4a", 0, 0, 0], ["Ni", "8e", 0.25, 0.25, 0], ["Ga", "16m", 0, 0.1671, 0.1609]], "relaxed_in": "r²SCAN", "starting_structure": "a calculated one from the Alexandria database"}, "ground_state": {"method": "r²SCAN", "program": "dft", "energy_above_hull_meV_per_atom": 84, "magnetic_order": "ferromagnetic", "kind_of_order_is_decided_in_this_method": false}, "notes_on_the_results": {"notes": ["The plasma frequency is 6.25 eV along c, 4.38 along a and 3.86 along b, with a root mean square of 4.94.", "The resistivity times λ is 7.81 × 10⁻¹⁶ Ω m² along c, 14.6 along a and 16.3 along b, with a harmonic mean of 11.6.", "The mean plasma frequency is 3.58 eV for the majority spin and 3.40 eV for the minority spin, which add in squares. In these sums the two spins have 0.24 and 0.28 states per eV and atom, with root-mean-square velocities of 5.51 and 4.82 × 10⁵ m/s. With one relaxation time, the current's spin polarisation is 5%, in favour of the majority spin.", "The remaining notes are on the crystal's structure and ground state.", "The magnetic order is undecided, since the lowest states are too close to rank with confidence. DFT often gives a metal weak moments that the real one lacks, so this one's may not be real."]}, "run_times": {"this_property": ["r²SCAN single point with band energies, 16 runs (9 atoms, 672 k-points, spin-polarised): from 20 s (bands at 106 k-points) to 55 s (bands at 868 k-points) on 16 vCPUs (AMD EPYC), summing to 10 min.", "BoltzTraP2, band interpolation and Boltzmann transport, 4 runs (9 atoms, 12 bands): from 9 s (106 irreducible k-points) to 27 s (1,840 irreducible k-points) on 4 vCPUs (AMD EPYC), summing to 60 s.", "BoltzTraP2, band interpolation and Boltzmann transport (9 atoms, 12 bands, 5,207 irreducible k-points): 1.8 min on 32 vCPUs (AMD EPYC).", "Together these used 3.7 vCPU-hours."]}}